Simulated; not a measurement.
{"formula": "Ni3Te2", "space_group": "Ibam", "property": "optical response and colour of a metal", "method": {"name": "r²SCAN", "program": "dft", "known_error": "In our tests on 21 metals, its reflectance near 633 nm missed the measured one by 4 percentage points in the median, but by 19 to 28 in copper, TiN and AuAl₂, and in an earlier test by 38 in VN."}, "notes": ["The spectrum is that of independent particles, without local fields or spin–orbit coupling. The free electrons' damping isn't calculated, but taken as 0.1 eV. The transitions between bands are smeared by 0.1 eV, and their lifetimes, which would smooth peaks and dips, are left out.", "A reflectance is a flat surface's at normal incidence, and the colour is that of its mirror reflection in daylight. They and ε are means over polarisations. The film is free-standing and has that mean ε, and the sunlight is AM1.5G. The sphere is far smaller than the wavelength, and a value for a range is a mean over photon energy.", "The lowest plasmon is taken as the first energy at which ε₁ rises through zero with an ε₂ under 2, or under 5 if that zero is sharp. The strongest peak of energy loss can lie far higher. Over 8 eV ε₁ often grazes zero, so the plasmon can be many eV wide, and another zero could have counted. Its energy hasn't been tested against measurement."], "caution": "The crystal's structure or ground state is in some doubt; see the notes after the results.", "structure": {"cell": {"a": 6.017, "b": 10.409, "c": 5.261}, "sites": [["Ni", "4a", 0, 0, 0.25], ["Ni", "8j", 0.1704, 0.3902, 0], ["Te", "8j", 0.2416, 0.642, 0]], "relaxed_in": "r²SCAN", "starting_structure": "a calculated one from the Alexandria database"}, "values": {"unscreened_plasma_energy_of_free_electrons_eV": 4.13, "least_unscreened_plasma_energy_over_polarisations_eV": 3.34, "polarisation_of_plasmon_and_onset": "along c", "lowest_plasmon_eV": 17.98, "interband_onset_eV": null, "reflectance_percent": {"450 nm": 48, "550 nm": 55, "633 nm": 59, "650 nm": 60}, "permittivity_at_633_nm": {"ε1": -6.0, "ε2": 16}, "interband_ε2": {"0.5 eV": 71, "0.75 eV": 53, "1 eV": 35, "1.25 eV": 28, "1.5 eV": 23, "2 eV": 16, "3 eV": 10, "5 eV": 7.8}, "plasmonic_quality_−ε1/ε2_at_633_nm": 0.36, "colour_CIELAB": {"L*": 79, "a*": 3, "b*": 7, "C*": 8}, "sunlight_absorbed_by_an_opaque_piece_percent": 39, "daylight_through_a_10_nm_film_percent": 32, "width_of_hyperbolic_range_eV": 0.0, "absorption_of_a_small_sphere_in_water_um2_per_um3": {"400 to 700 nm": 21, "700 to 1350 nm": 5.1}, "mean_interband_ε2_from_800_to_2500_nm": 39}, "ground_state": {"method": "r²SCAN", "program": "dft", "energy_above_hull_meV_per_atom": 67, "magnetic_order": "none"}, "notes_on_the_results": {"notes": ["The free electrons' plasma energy is 4.13 eV (3.3 along a, 4.2 along b and 4.7 along c). The plasmon is given for light polarised along c, where the crystal conducts best. That polarisation's ε₁ first rises through zero at 3.91 eV, but with an ε₂ of 7.2 that is too damped to count as a plasmon. The lowest zero that is sharp, or has little loss, is the plasmon at 17.98 eV.", "For light polarised along c, the ε₂ of the transitions between bands is already over 1 at 0.3 eV, the lowest energy that is looked at, so no onset is given. A clear window, in which it stays under 1 just above the plasmon, is looked for only where the plasmon lies under 5 eV.", "At 633 nm, by axis, ε is −1.9 + 18i along a, −6.7 + 17i along b and −9.4 + 15i along c. Depending on the polarisation, it reflects 54% along a, 60% along b and 64% along c, a contrast of 10 points.", "The absorption of a small sphere of it in water has no strong, clear peak between 0.5 and 5 eV, but rises to 61 μm² per μm³ by 5 eV. The sphere's plasmon needs ε₁ near −3.5 and a small ε₂.", "From 4.65 eV to 5.35 eV, ε₁ is negative for one polarisation and positive for another, and that is the widest of several such stretches. But to count as hyperbolic it has to be larger in size than ε₂ in both, and no such range is 0.05 eV wide. Within that stretch it comes nearest at 4.78 eV, where ε is 1.1 + 8.5i along a, −0.35 + 8.9i along b and −1.2 + 8.7i along c.", "The remaining notes are on the crystal's structure and ground state.", "The crystal lies 67 meV per atom above another structure of this formula, one built by analogy with a form of Ni₃Se₂, in space group R32.", "Another structure of this formula, a measured one (COD 1533591) in space group P2_1/m, lies 53 meV per atom below the crystal."]}, "run_times": {"this_property": ["r²SCAN single point with independent-particle optics (10 atoms, 432 k-points, 168 bands, k·p interpolation between the k-points): 7.7 min on 4 vCPUs (Intel Xeon)."]}}